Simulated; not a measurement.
{"formula": "BaSrPb2Br8", "space_group": "Pmmm", "property": "effective masses", "method": {"name": "r²SCAN+rVV10 without spin–orbit coupling or phonons, as the bare bands' conductivity masses, averaged over each edge's carriers at 300 K", "program": "The DFT code and BoltzTraP2 26.3.1", "known_error": "Without spin–orbit coupling, masses in compounds of Tl, Pb, Bi, Po or At can be far off, and in our tests on two lead chalcogenides were about four times the measured ones or more."}, "notes": ["A carrier's mass is the harmonic mean over directions.", "The distance to the next band is the least at one k-point, among the states within 0.1 eV of the edge.", "Spin–orbit coupling on its heavy atoms can change the masses markedly.", "Coordinates of k are in the reciprocal axes of the conventional cell.", "The remaining notes are on the crystal's structure and ground state.", "Without spin–orbit coupling, the gap in r²SCAN+rVV10 of a halide of Tl or Pb is typically about 10% too narrow.", "With spin–orbit coupling a gap in r²SCAN+rVV10 is usually too narrow, so it needn't be nearer the real one than the gap without."], "caution": "Some of these results are doubtful; see the notes after them.", "values": {"electron_mass_mₑ": 0.39, "electron_masses_by_direction_mₑ": {"along c": 0.3, "along a": 0.3, "along b": 0.98}, "electron_density_of_states_mass_mₑ": 0.43, "effective_density_of_conduction_states_at_300_K_per_cm3": 7.2e+18, "conduction_bottom_at": "zone-boundary point k = (0, 0.5, 0)", "distance_to_the_next_conduction_band_eV": 1.42, "hole_mass_mₑ": 1.1, "hole_masses_by_direction_mₑ": {"along a": 1.1, "along c": 1.1, "along b": 1.2}, "hole_density_of_states_mass_mₑ": 3.6, "effective_density_of_valence_states_at_300_K_per_cm3": 1.7e+20, "valence_top_at": "zone-boundary point k = (0.5, 0, 0)", "distance_to_the_next_valence_band_eV": 0.0}, "structure": {"cell": {"a": 5.253, "b": 7.417, "c": 10.442}, "sites": [["Ba", "1a", 0, 0, 0], ["Sr", "1c", 0, 0, 0.5], ["Pb", "2t", 0.5, 0.5, 0.2548], ["Br", "2o", 0.5, 0.2612, 0], ["Br", "2p", 0.5, 0.2488, 0.5], ["Br", "4u", 0, 0.256, 0.2575]], "relaxed_in": "r²SCAN+rVV10", "starting_structure": "a calculated one from the Alexandria database"}, "ground_state": {"method": "r²SCAN+rVV10", "program": "dft", "energy_above_hull_meV_per_atom": 41, "magnetic_order": "none"}, "notes_on_the_results": {"notes": ["Two bands meet at the valence top, to within 5 meV.", "HSE06 puts the valence top at zone-boundary point k = (0, 0.5, 0), so the holes' masses may differ from these.", "The remaining notes are on the crystal's structure and ground state.", "The crystal's relaxation moved far from the starting structure.", "The crystal's relaxation began in space group P2/m with 12 atoms in the primitive cell, and ended within 0.03 Å of the higher symmetry of space group Pmmm."]}, "run_times": {"this_property": ["r²SCAN+rVV10 single point with band energies, 6 runs (12 atoms, 24 k-points): from 10 s (bands at 266 k-points) to 35 s (bands at 320 k-points) on 16 vCPUs, summing to 1.9 min.", "BoltzTraP2, band interpolation and Boltzmann transport (12 atoms, 10 bands, 804 irreducible k-points): 23 s on 4 vCPUs (AMD EPYC).", "Together these used 31 vCPU-minutes."]}}